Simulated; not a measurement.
{"formula": "MgRh", "space_group": "Pm-3m", "property": "relaxed structure and formation energy", "method": {"name": "r²SCAN", "program": "dft", "known_error": "On alloys and other crystals with few anions or none in our tests, it missed measured formation enthalpies by 0.05 eV per atom and volumes by 1.5% on average."}, "notes": ["A learned potential took the relaxation's first steps, and DFT finished it. No distortion of lower symmetry was looked for, except any that an order of spins or orbitals brings, so the crystal may be unstable against one.", "The hull is built from a list of measured and predicted phases of these elements, in the same method. Most of those were relaxed by a learned potential and then loosely by DFT, which in a few left the potential's cell as it was.", "In our tests the cohesive energies of 22 transition metals missed by 0.4 eV per atom on average, and a compound carries its elements' errors in proportion.", "The states at the Fermi level are averaged over about 0.1 eV.", "The formation energy is relative to hcp Mg and fcc Rh.", "Our list of phases has no other structure of this formula, so none was compared."], "structure": {"cell": {"a": 3.09}, "sites": [["Mg", "1a", 0, 0, 0], ["Rh", "1b", 0.5, 0.5, 0.5]], "relaxed_in": "r²SCAN", "before_relaxation": {"source": "a measured one from the Crystallography Open Database", "space_group": "Pm-3m", "cell": {"a": 3.099}, "sites": [["Mg", "1a", 0, 0, 0], ["Rh", "1b", 0.5, 0.5, 0.5]]}}, "values": {"formation_energy_eV_per_atom": -0.467, "energy_above_hull_meV_per_atom": 0, "cohesive_energy_eV_per_atom": 4.04, "band_gap_eV": 0.0, "states_at_fermi_level_per_eV_per_atom": 0.45, "unenhanced_sommerfeld_coefficient_mJ_per_K2_per_mol_of_atoms": 1.06, "density_g_per_cm3": 7.16, "volume_Å3_per_atom": 14.76, "magnetic_order": "none", "dimensions_of_bonding": 3, "is_polar": false, "nearest_neighbours_Å": {"Mg–Rh": 2.68}, "neighbours": {"Mg": "8 Rh at 2.68 Å and 6 Mg at 3.09 Å", "Rh": "8 Mg at 2.68 Å and 6 Rh at 3.09 Å"}, "lowest_mixture_of_other_formulas": [{"formula": "Mg4Rh3", "space_group": "I4/mmm", "share_of_atoms": 0.583, "formation_energy_eV_per_atom": -0.446, "structure_is_by_analogy": true}, {"formula": "Mg2Rh3", "space_group": "C2/m", "share_of_atoms": 0.417, "formation_energy_eV_per_atom": -0.353, "structure_is_by_analogy": true}], "energy_above_that_mixture_meV_per_atom": -59}, "measured": ["Measured at an unlisted temperature: a = 3.099 Å (Bonhomme et al., Journal of Alloys and Compounds 186, 209, 1992; COD 1539836). The relaxed volume is 0.9% smaller.", "Measured: volume 14.88 Å³/atom (diffraction)."], "notes_on_the_results": {"notes": ["The relaxed crystal is itself among the listed phases, one from the Materials Project, and the Materials Project or the COD lists a sample in its space group.", "No lower state came from starting with parallel spins."]}, "run_times": {"relaxation_and_ground_state": ["r²SCAN single point, 4 runs (2 atoms): from 1 s (2,048 k-points, light settings) to 7 s (2,048 k-points, spin-polarised, light settings) on 4 vCPUs, summing to 15 s.", "r²SCAN relaxation, 2 runs (2 atoms): 4 s (3,456 k-points, 4 steps) and 4 s (6,750 k-points, 2 steps) on 4 vCPUs (AMD EPYC).", "r²SCAN single point with band energies (2 atoms, 1,458 k-points, bands at 231 k-points): 2 s on 4 vCPUs (AMD EPYC).", "Together these used 1.7 vCPU-minutes."]}}